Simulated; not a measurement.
{"formula": "C26H22Ag2F14O4S2", "space_group": "P-1", "property": "relaxed structure and formation energy", "method": {"name": "r²SCAN+rVV10", "program": "dft", "known_error": "On molecular and organic crystals with hydrogen in our tests, none with a Hubbard U, it put 14 formation energies 0.1 eV per atom below their measured enthalpies, and made volumes 5% too small, on average. Its competing phases and elements may have used any of our builds. Put on one zero, their energies agreed within 0.13 meV per atom in nine of ten, but about one magnetic run in fifty ended in another state."}, "notes": ["The hull is built from a list of measured and predicted phases of these elements, in the same method. Most of those were relaxed by a learned potential and then loosely by DFT, which in a few left the potential's cell as it was.", "In our tests the cohesive energies of 22 transition metals missed by 0.4 eV per atom on average, and a compound carries its elements' errors in proportion.", "The formation energy leaves out zero-point energy, which matters with so much hydrogen.", "An organic compound can lie far above the hull and still keep, since its bonds change only over high barriers.", "The groups are judged by their atoms' distances, and leave out bonds to metals.", "A label such as H1 counts that element's sites, in the structure's order.", "Our list of phases has no other structure of this formula, so none was compared.", "r²SCAN+rVV10 puts Cu's and Ag's filled d levels too high, so such a compound's gap is typically 0.6 to 1.1 eV too narrow, and can close."], "values": {"formation_energy_eV_per_atom": -0.603, "energy_above_hull_meV_per_atom": 276, "cohesive_energy_eV_per_atom": 4.72, "band_gap_eV": 3.38, "gap_is_direct": false, "least_direct_gap_eV": 3.4, "density_g_per_cm3": 2.12, "volume_Å3_per_atom": 10.56, "magnetic_order": "none", "covalent_groups_of_non_metals_per_formula_unit": {"C18H22S2": 1, "C4F7O2": 2}, "dimensions_of_bonding": 2, "is_polar": false, "nearest_neighbours_Å": {"H–C": 1.08, "C–O": 1.24, "C–F": 1.33, "C–C": 1.39, "C–S": 1.78, "Ag–O": 2.27}, "neighbours": {"Ag": "2 O at 2.27 and 2.28 Å (160° apart), 3 S (1 at 2.65, 1 at 2.85 and 1 at 3.21 Å) and 2 Ag at 2.95 and 3.20 Å [distorted AgO₂S₃ trigonal bipyramid]", "H1, H2, H3, H4, H5, H6, H7, H8, H9, H10 and H11": "1 C at 1.08 to 1.10 Å", "C1, C2, C6, C12 and C13": "1 H at 1.08 Å and 2 C at 1.39 to 1.40 Å (C–C–C 119 to 120°)", "C3": "2 O at 1.24 and 1.25 Å (130° apart) and 1 C at 1.56 Å", "C4 and C8": "2 F at 1.34 to 1.36 Å (107 to 109° apart) and 2 C at 1.55 to 1.56 Å", "C5": "2 H at 1.09 Å (108° apart), 1 C at 1.51 Å and 1 S at 1.82 Å (C–C–S 114°)", "C7": "2 C at 1.39 and 1.40 Å (121° apart) and 1 S at 1.78 Å", "C9": "3 F (1 at 1.33 and 2 at 1.34 Å) and 1 C at 1.55 Å", "C10 and C11": "2 H at 1.09 to 1.10 Å (107 to 108° apart) and 2 C at 1.51 to 1.52 Å (C–C–C 111 to 112°)", "O1 and O2": "1 C at 1.24 to 1.25 Å and 1 Ag at 2.27 to 2.28 Å (C–O–Ag 123°)", "S": "2 C at 1.78 and 1.82 Å (103° apart) and 3 Ag (1 at 2.65, 1 at 2.85 and 1 at 3.21 Å)", "F1, F2, F3, F4, F5, F6 and F7": "1 C at 1.33 to 1.36 Å"}, "shortest_distances_of_other_pairs_Å": {"Ag–C": 3.12}, "lowest_mixture_of_other_formulas": [{"formula": "(H3O)(HF)3F", "space_group": "P-1", "share_of_atoms": 0.471, "formation_energy_eV_per_atom": -1.541, "structure_is_from": "the Materials Project"}, {"formula": "C", "share_of_atoms": 0.371}, {"formula": "(H3O)(HF)F", "space_group": "P2_1/c", "share_of_atoms": 0.1, "formation_energy_eV_per_atom": -1.46, "structure_is_from": "the Materials Project"}, {"formula": "AgS2", "space_group": "Pa-3", "share_of_atoms": 0.029, "formation_energy_eV_per_atom": -0.093, "structure_is_by_analogy": true}, {"formula": "Ag2S", "space_group": "P2_1/c", "share_of_atoms": 0.029, "formation_energy_eV_per_atom": -0.107, "structure_is_from": "the Materials Project"}], "energy_above_that_mixture_meV_per_atom": 276}, "structure": {"cell": {"a": 4.825, "b": 11.876, "c": 13.113, "alpha": 96.92, "beta": 88.45, "gamma": 97.9}, "sites": [["Ag", "2i", 0.254, 0.0495, 0.4478], ["H", "2i", 0.0017, 0.6746, 0.5715], ["H", "2i", 0.0491, 0.314, 0.0795], ["H", "2i", 0.1, 0.2866, 0.2609], ["H", "2i", 0.1542, 0.7324, 0.4616], ["H", "2i", 0.2008, 0.4891, 0.5414], ["H", "2i", 0.3375, 0.7998, 0.0237], ["H", "2i", 0.3057, 0.5305, 0.4205], ["H", "2i", 0.3233, 0.0599, 0.0561], ["H", "2i", 0.3823, 0.2998, 0.4908], ["H", "2i", 0.3688, 0.0328, 0.2382], ["H", "2i", 0.4939, 0.6576, 0.6291], ["C", "2i", 0.0728, 0.7619, 0.7832], ["C", "2i", 0.1009, 0.747, 0.8857], ["C", "2i", 0.1298, 0.153, 0.6732], ["C", "2i", 0.2235, 0.2266, 0.7759], ["C", "2i", 0.1916, 0.7201, 0.5411], ["C", "2i", 0.3172, 0.8113, 0.9438], ["C", "2i", 0.266, 0.8406, 0.7387], ["C", "2i", 0.3648, 0.3485, 0.7605], ["C", "2i", 0.3888, 0.4363, 0.8585], ["C", "2i", 0.375, 0.5324, 0.4997], ["C", "2i", 0.4395, 0.6562, 0.5482], ["C", "2i", 0.5067, 0.8904, 0.8992], ["C", "2i", 0.4827, 0.9055, 0.7965], ["O", "2i", 0.1098, 0.9009, 0.327], ["O", "2i", 0.3137, 0.1561, 0.6043], ["S", "2i", 0.2372, 0.8643, 0.608], ["F", "2i", 0.005, 0.2373, 0.8415], ["F", "2i", 0.1398, 0.4628, 0.8911], ["F", "2i", 0.2127, 0.391, 0.6921], ["F", "2i", 0.4081, 0.173, 0.8218], ["F", "2i", 0.3745, 0.6552, 0.2774], ["F", "2i", 0.5094, 0.3943, 0.9336], ["F", "2i", 0.5482, 0.5322, 0.8371]], "relaxed_in": "r²SCAN+rVV10", "before_relaxation": {"source": "a measured one from the Crystallography Open Database", "space_group": "P-1", "cell": {"a": 5.017, "b": 12.08, "c": 13.13, "alpha": 95.09, "beta": 91.82, "gamma": 98.35}, "sites": [["Ag", "2i", 0.2285, 0.0602, 0.4478], ["H", "2i", 0.0541, 0.6771, 0.5556], ["H", "2i", 0.0596, 0.3001, 0.1044], ["H", "2i", 0.0721, 0.2709, 0.2779], ["H", "2i", 0.1892, 0.724, 0.4564], ["H", "2i", 0.2307, 0.493, 0.5349], ["H", "2i", 0.2754, 0.7985, 0.0053], ["H", "2i", 0.3171, 0.5323, 0.4259], ["H", "2i", 0.3859, 0.0788, 0.0589], ["H", "2i", 0.3856, 0.3096, 0.4854], ["H", "2i", 0.3873, 0.0534, 0.2333], ["H", "2i", 0.4949, 0.6537, 0.6204], ["C", "2i", 0.0723, 0.7673, 0.7663], ["C", "2i", 0.0775, 0.7515, 0.8699], ["C", "2i", 0.1309, 0.1426, 0.675], ["C", "2i", 0.2205, 0.2153, 0.7774], ["C", "2i", 0.2196, 0.7192, 0.5306], ["C", "2i", 0.2748, 0.8085, 0.9343], ["C", "2i", 0.2748, 0.8376, 0.7279], ["C", "2i", 0.3336, 0.339, 0.7629], ["C", "2i", 0.3534, 0.4232, 0.8591], ["C", "2i", 0.3802, 0.532, 0.4981], ["C", "2i", 0.4524, 0.6536, 0.5462], ["C", "2i", 0.4741, 0.8808, 0.8962], ["C", "2i", 0.474, 0.8958, 0.7924], ["O", "2i", 0.091, 0.917, 0.3267], ["O", "2i", 0.2999, 0.1515, 0.6081], ["S", "2i", 0.2725, 0.8608, 0.5953], ["F", "2i", 0.0111, 0.2179, 0.84], ["F", "2i", 0.1141, 0.4408, 0.8891], ["F", "2i", 0.17, 0.3754, 0.6925], ["F", "2i", 0.4138, 0.1707, 0.8267], ["F", "2i", 0.4187, 0.656, 0.2737], ["F", "2i", 0.4858, 0.3866, 0.9349], ["F", "2i", 0.4884, 0.5208, 0.8379]]}}, "measured": ["Measured at 100 K: a = 5.017 Å, b = 12.080 Å, c = 13.130 Å, α = 95.09°, β = 91.82° and γ = 98.35° (Brisse et al., Inorganic Chemistry, 2006; COD 4300474). The relaxed volume is 5.7% smaller. In the measured cell, the relaxed fractional coordinates put the farthest atom 0.39 Å from its measured place. One C atom's 2 nearest C in the measured crystal lie at a mean of 1.36 Å, and in the relaxed one the same atoms lie at a mean of 1.39 Å. Either the calculation or the measurement may be at fault, since published coordinates are often much less sure than the cell."], "notes_on_the_results": {"notes": ["DFT reaches this structure both by itself and after a learned potential has taken the relaxation's first steps. No distortion of lower symmetry was looked for, except any that an order of spins or orbitals brings, so the crystal may be unstable against one.", "Its volume ends 6% smaller than in the measured structure from which it began. The calculation leaves out thermal and zero-point expansion.", "Through its 2 O and 3 S, Ag shares edges with 2 Ag, and corners with 2 Ag (Ag–S–Ag 123°). That count leaves out C and F.", "The strongest bonds, judged by their lengths, form layers, and the shortest contact between those is H–F at 2.36 Å. Between atoms other than H it is F–F at 2.89 Å.", "The formation energy is relative to fcc Ag, H₂ molecules, graphite, O₂ molecules, orthorhombic S₈ and F₂ molecules.", "No moments survive from a start with parallel spins.", "The band gap is indirect, from the zone-boundary point k = (0, 0.5, 0) to a point near k = (0.07, −0.26, 0.41). At their nearest, the two edges' k-points lie 0.27 Å⁻¹ apart. The least direct gap lies at the zone-boundary point k = (0, 0.5, 0). Here k is in the reciprocal axes of the conventional cell."]}, "run_times": {"relaxation_and_ground_state": ["The learned potential PET-MAD, first guess at the structure, which DFT may not use (70 atoms): 58 s on 4 vCPUs (AMD EPYC).", "r²SCAN+rVV10 single point, 2 runs (70 atoms, 16 k-points, spin-polarised): 21 to 24 s each on 16 vCPUs (AMD EPYC).", "r²SCAN+rVV10 relaxation, 4 runs (70 atoms): from 15 s (16 k-points, 2 steps) to 65 s (16 k-points, 16 steps) on 16 vCPUs (AMD EPYC), summing to 2.6 min.", "r²SCAN+rVV10 single point with band energies, 2 runs (70 atoms, 16 k-points): 32 s (bands at 38 k-points) and 51 s (bands at 98 k-points) on 16 vCPUs (AMD EPYC).", "Together these used 80 vCPU-minutes."]}}